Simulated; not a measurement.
{"material": "amorphous SiO₂/largely crystalline HfO₂ with an oxide layer of 75% Ba and 25% Ga", "family": "dipole layers between amorphous silica and largely crystalline hafnia", "design": {"dopant": "Ba", "codopant": "Ga", "share": 25}, "added_cations_1e14_per_cm2": {"Ba": 5.44, "Ga": 1.81}, "method": "Learned potentials made this structure. NEP89 quenched the two films, and PET-MAD relaxed them, and then, with every mass set to 25 u, melted the middle of the stack at 5000 K, held it at 3200 K for 4.5 ps, cooled it to 1400 K in 9 ps and then to 100 K, and relaxed it. r²SCAN at 500 eV (PAW, Γ point, dipole correction) then relaxed it for up to 12 steps, towards 0.12 eV/Å. Atoms tagged 0 stayed where the potentials put them, and those tagged 2 moved as one body. The undoped stacks' and crystalline oxides' values were calculated beforehand in the DFT code, with the same PAW files. A threshold shift is the vacuum step of a blank, which is the same stack with a layer of HfO₂, less this stack's.", "check_against_measurements": "This method missed its check: for six elements, differences between mean shifts were 0.32 V off, where 0.25 was allowed and predicting no change gives 0.44. That supports a large change's direction, and not its size. The other quantities are unchecked. No measured shift was compared for Ba. No measured shift was compared for Ga.", "limits": "There is no silicon channel, gate metal or fixed charge, and the layer was put at the interface by hand. The potentials have no explicit long-range electrostatics. PET-MAD's energies favour large dipoles more than r²SCAN's do, so it probably exaggerates differences between layers. The slab's free faces can set its gap. The melt's height is fixed by an assumed volume for each oxide, which the added thickness mostly repeats.", "note": "This is one small glass. Its step scatters from glass to glass by 0.6 to 1.2 V, depending on the layer, so only the mean of many is a prediction. A state's shares are as the DFT code divides it among the atoms, and another division would give other shares.", "zero_of_the_shifts": "The blank only adds HfO₂ to HfO₂, which should shift nothing, yet its vacuum step lies 0.26 ± 0.05 V from that of the stack with no layer, for an unknown cause. So the zero of these shifts is unsure by about that much, and those from the blank were mostly more negative than the measured ones.", "threshold_shift_of_all_cells_V": {"mean": -0.986, "standard_error": 0.088, "cells": 128, "mean_from_the_stack_with_no_layer": -0.721}, "r2SCAN": {"vacuum_step_hafnia_less_silica_eV": -0.599, "slab_gap_eV": 4.192, "highest_filled_state_shares": {"Si": 0.05, "O": 0.94, "Hf": 0.01, "Ga": 0.0, "Ba": 0.01}, "lowest_empty_state_shares": {"Si": 0.0, "O": 0.4, "Hf": 0.59, "Ga": 0.0, "Ba": 0.0}, "threshold_shift_V": -0.363, "largest_force_left_eV_per_angstrom": 0.248, "dopants": {"Ba": {"effective_coordination_number": 6.65, "oxygen_bond_angstrom": 2.788, "share_of_its_oxygens_on_Si": 0.39, "share_of_its_oxygens_on_Hf": 0.67}, "Ga": {"effective_coordination_number": 3.92, "oxygen_bond_angstrom": 1.85, "share_of_its_oxygens_on_Si": 0.12, "share_of_its_oxygens_on_Hf": 1.0}}, "Si_O_Si_bridges": 43, "oxygens_on_one_Si": 10, "O_O_bonds": 0}, "structure_from_the_learned_potentials": {"cell_angstrom": [10.5, 10.5, 29.0], "elements": "Si O Si O O Si Si O Si O O O O Si O Si O O O O Si O Si O O Si Si Si O O O O Si O O Si O O O Si O O O Si O Si O O O O O O O Si Si O O O O O O O Si Si Si O Si O O Si O O Hf Hf Hf Hf Hf O O O Hf Hf O Hf Hf O O O O O O Hf O O O O O O Hf Hf O Hf O O O O O O Hf O O O Hf O Hf O Hf Hf O O O O O Hf O Hf O O O O O Hf Hf O Hf Hf O O O O O O O O Ga O Ba O O O Ba Ba Ba O O Ba Ga O O O Ba", "tags": "11110010100100000000010111100001010100101010001010110011000111111111001122212222211122112112121211111212111212122212112122121212122112212111212211111111111111111", "positions_angstrom": [[7.008, 4.76, 8.898], [3.41, 3.844, 11.056], [0.646, 1.967, 10.883], [9.993, 1.436, 11.877], [0.617, 8.298, 5.584], [5.634, 7.336, 8.265], [4.127, 5.037, 10.299], [6.863, 6.361, 8.715], [10.426, 8.917, 12.061], [8.092, 10.269, 7.661], [0.619, 5.64, 5.72], [4.872, 7.899, 9.562], [3.835, 1.949, 5.094], [0.667, 4.243, 6.55], [4.625, 6.351, 7.439], [8.202, 0.136, 6.066], [4.425, 3.103, 7.336], [7.179, 9.641, 5.254], [0.771, 4.534, 8.149], [8.822, 2.155, 8.295], [4.677, 1.736, 8.174], [5.511, 4.44, 9.554], [8.435, 2.931, 6.928], [2.625, 9.447, 9.542], [3.118, 7.85, 11.651], [4.035, 6.909, 12.658], [3.605, 2.239, 11.154], [1.352, 7.004, 6.18], [7.817, 1.752, 5.943], [5.42, 7.312, 5.093], [9.778, 3.491, 6.228], [0.222, 9.092, 10.417], [3.579, 0.453, 5.737], [7.566, 1.253, 12.855], [2.006, 3.444, 6.118], [3.801, 8.828, 10.476], [9.753, 10.49, 5.586], [1.272, 7.04, 7.814], [2.088, 1.764, 11.604], [5.799, 8.831, 5.659], [4.779, 9.787, 11.253], [2.869, 7.014, 5.632], [4.791, 5.931, 11.529], [7.788, 0.97, 8.709], [6.238, 1.427, 8.498], [0.658, 9.84, 6.082], [8.265, 4.506, 9.877], [2.009, 0.063, 5.527], [0.14, 5.965, 10.117], [0.725, 9.852, 7.691], [8.006, 0.538, 10.241], [9.076, 7.838, 15.311], [3.978, 0.544, 7.315], [3.627, 3.347, 5.94], [1.914, 5.625, 14.664], [0.773, 1.021, 9.568], [5.976, 8.555, 7.252], [4.214, 4.76, 5.341], [7.401, 4.099, 7.451], [3.202, 6.034, 13.722], [9.868, 7.471, 12.497], [3.932, 1.784, 9.613], [9.671, 4.769, 10.766], [1.298, 5.845, 8.963], [8.552, 0.708, 11.78], [5.184, 7.74, 13.413], [1.081, 9.94, 9.294], [9.004, 5.015, 12.207], [4.566, 9.791, 5.176], [4.319, 6.324, 5.836], [0.172, 3.481, 10.605], [2.866, 5.734, 9.495], [6.931, 4.402, 22.376], [9.518, 2.649, 23.474], [4.268, 9.651, 23.467], [2.685, 2.708, 19.76], [9.52, 9.649, 23.472], [8.371, 0.902, 23.9], [5.522, 6.15, 21.891], [2.8, 6.151, 22.086], [1.684, 4.402, 22.378], [7.481, 6.274, 19.224], [3.046, 9.671, 18.968], [5.868, 2.804, 19.574], [9.517, 6.148, 23.473], [5.562, 4.405, 23.85], [7.668, 5.331, 14.611], [1.73, 4.431, 20.331], [0.311, 7.904, 23.84], [1.766, 7.774, 20.296], [1.435, 6.962, 15.49], [1.684, 7.902, 22.37], [1.651, 0.958, 20.269], [8.37, 4.402, 23.902], [9.655, 10.241, 19.3], [0.311, 4.397, 23.848], [9.765, 2.773, 16.39], [5.623, 9.716, 18.315], [2.985, 5.999, 19.742], [4.78, 9.013, 19.9], [4.22, 1.708, 18.803], [6.933, 7.897, 22.372], [1.414, 2.956, 18.302], [2.797, 2.654, 22.09], [6.924, 1.034, 20.134], [7.188, 2.765, 15.264], [0.73, 8.535, 17.724], [0.273, 2.644, 21.892], [3.744, 0.218, 17.259], [8.052, 6.148, 22.08], [4.598, 7.158, 19.505], [5.518, 2.66, 21.891], [6.934, 0.902, 22.372], [2.797, 9.653, 22.079], [1.028, 9.542, 19.62], [5.56, 0.903, 23.839], [8.063, 4.242, 16.29], [7.754, 9.859, 18.851], [8.371, 7.895, 23.9], [5.118, 0.783, 15.989], [8.047, 2.654, 22.085], [3.121, 7.906, 23.897], [8.106, 8.037, 17.923], [4.268, 2.653, 23.476], [2.489, 6.27, 17.93], [1.682, 0.902, 22.372], [9.324, 5.928, 18.809], [3.121, 0.9, 23.898], [6.932, 8.156, 20.187], [0.27, 9.653, 21.886], [5.562, 7.902, 23.843], [9.77, 7.16, 17.113], [9.468, 6.146, 13.989], [3.12, 4.405, 23.907], [4.269, 6.152, 23.476], [1.222, 2.899, 16.404], [5.52, 9.648, 21.884], [9.75, 5.417, 16.108], [4.206, 4.136, 19.697], [7.061, 4.407, 20.175], [0.277, 6.147, 21.893], [2.157, 1.12, 16.276], [0.311, 0.897, 23.846], [8.044, 9.649, 22.09], [6.69, 1.532, 16.501], [2.3, 4.341, 15.582], [6.907, 8.189, 11.498], [4.578, 1.889, 12.337], [0.678, 5.176, 13.753], [7.846, 0.191, 17.02], [6.541, 3.517, 12.922], [6.14, 7.714, 15.976], [9.527, 2.828, 19.572], [6.943, 2.831, 17.894], [0.923, 9.626, 13.075], [3.488, 10.353, 13.53], [2.29, 7.763, 16.922], [8.909, 9.674, 12.232], [3.564, 8.907, 16.324], [6.948, 5.601, 17.423], [9.557, 0.027, 14.949]]}, "structure_after_r2SCAN": {"cell_angstrom": [10.5, 10.5, 29.0], "elements": "Si O Si O O Si Si O Si O O O O Si O Si O O O O Si O Si O O Si Si Si O O O O Si O O Si O O O Si O O O Si O Si O O O O O O O Si Si O O O O O O O Si Si Si O Si O O Si O O Hf Hf Hf Hf Hf O O O Hf Hf O Hf Hf O O O O O O Hf O O O O O O Hf Hf O Hf O O O O O O Hf O O O Hf O Hf O Hf Hf O O O O O Hf O Hf O O O O O Hf Hf O Hf Hf O O O O O O O O Ga O Ba O O O Ba Ba Ba O O Ba Ga O O O Ba", "tags": "11110010100100000000010111100001010100101010001010110011000111111111001122212222211122112112121211111212111212122212112122121212122112212111212211111111111111111", "positions_angstrom": [[7.019, 4.758, 8.889], [3.431, 3.911, 11.057], [0.686, 1.988, 10.85], [9.996, 1.547, 11.836], [0.617, 8.298, 5.584], [5.634, 7.336, 8.265], [4.171, 5.043, 10.241], [6.863, 6.361, 8.715], [10.41, 8.969, 12.0], [8.092, 10.269, 7.661], [0.619, 5.64, 5.72], [4.872, 7.926, 9.518], [3.835, 1.949, 5.094], [0.667, 4.243, 6.55], [4.625, 6.351, 7.439], [8.202, 0.136, 6.066], [4.425, 3.103, 7.336], [7.179, 9.641, 5.254], [0.771, 4.534, 8.149], [8.822, 2.155, 8.295], [4.677, 1.736, 8.174], [5.529, 4.39, 9.493], [8.435, 2.931, 6.928], [2.607, 9.429, 9.535], [3.354, 7.971, 11.662], [4.382, 7.013, 12.513], [3.615, 2.304, 11.145], [1.352, 7.004, 6.18], [7.817, 1.752, 5.943], [5.42, 7.312, 5.093], [9.778, 3.491, 6.228], [0.15, 9.146, 10.352], [3.579, 0.453, 5.737], [7.389, 1.394, 12.567], [2.006, 3.444, 6.118], [3.877, 8.928, 10.405], [9.753, 10.49, 5.586], [1.272, 7.04, 7.814], [2.11, 1.811, 11.602], [5.799, 8.831, 5.659], [4.886, 9.968, 11.004], [2.869, 7.014, 5.632], [4.943, 5.966, 11.362], [7.788, 0.97, 8.709], [6.238, 1.427, 8.498], [0.658, 9.84, 6.082], [8.306, 4.536, 9.834], [2.009, 0.063, 5.527], [0.166, 5.985, 10.081], [0.725, 9.852, 7.691], [8.109, 0.463, 10.196], [9.592, 7.68, 15.166], [3.978, 0.544, 7.315], [3.627, 3.347, 5.94], [2.252, 5.66, 14.323], [0.827, 1.04, 9.545], [5.976, 8.555, 7.252], [4.214, 4.76, 5.341], [7.401, 4.099, 7.451], [3.675, 6.177, 13.686], [9.726, 7.535, 12.281], [3.914, 1.844, 9.597], [9.747, 4.733, 10.664], [1.33, 5.844, 8.944], [8.564, 0.8, 11.771], [5.631, 7.829, 13.103], [1.083, 9.959, 9.279], [9.157, 4.879, 12.14], [4.566, 9.791, 5.176], [4.319, 6.324, 5.836], [0.269, 3.491, 10.466], [2.899, 5.736, 9.446], [7.528, 4.284, 21.978], [10.115, 2.53, 23.076], [4.865, 9.533, 23.069], [3.283, 2.602, 19.371], [10.117, 9.53, 23.074], [8.968, 0.784, 23.502], [6.119, 6.031, 21.493], [3.397, 6.032, 21.689], [2.281, 4.283, 21.98], [7.975, 6.125, 18.836], [3.631, 9.55, 18.596], [6.459, 2.671, 19.226], [10.114, 6.029, 23.076], [6.159, 4.286, 23.453], [7.938, 5.431, 14.546], [2.317, 4.314, 19.943], [0.908, 7.785, 23.442], [2.362, 7.657, 19.904], [1.801, 6.856, 15.379], [2.281, 7.784, 21.972], [2.249, 0.857, 19.863], [8.967, 4.283, 23.504], [10.261, 10.227, 18.886], [0.908, 4.279, 23.45], [10.35, 2.548, 16.24], [6.214, 9.57, 17.934], [3.592, 5.862, 19.384], [5.369, 8.881, 19.525], [4.827, 1.574, 18.452], [7.53, 7.778, 21.974], [2.111, 2.915, 17.866], [3.394, 2.535, 21.692], [7.512, 0.874, 19.756], [7.796, 2.782, 15.015], [1.294, 8.465, 17.385], [0.87, 2.525, 21.494], [4.369, 0.122, 16.93], [8.649, 6.029, 21.682], [5.17, 7.042, 19.085], [6.115, 2.541, 21.493], [7.531, 0.783, 21.974], [3.394, 9.534, 21.681], [1.615, 9.446, 19.26], [6.157, 0.785, 23.441], [8.522, 4.251, 16.127], [8.368, 9.7, 18.535], [8.968, 7.776, 23.502], [5.733, 0.726, 15.667], [8.644, 2.535, 21.688], [3.718, 7.787, 23.499], [8.933, 7.821, 17.794], [4.865, 2.535, 23.079], [2.986, 6.127, 17.597], [2.279, 0.783, 21.975], [9.658, 5.336, 18.064], [3.718, 0.782, 23.5], [7.465, 8.046, 19.814], [0.867, 9.534, 21.489], [6.159, 7.784, 23.445], [10.47, 6.856, 16.747], [9.733, 6.087, 13.696], [3.717, 4.286, 23.51], [4.866, 6.034, 23.078], [1.753, 2.754, 16.012], [6.117, 9.529, 21.486], [10.271, 5.186, 15.564], [4.801, 4.021, 19.32], [7.624, 4.285, 19.818], [0.874, 6.028, 21.495], [2.71, 0.954, 15.921], [0.908, 0.778, 23.448], [8.641, 9.53, 21.692], [7.364, 1.422, 16.135], [2.581, 4.239, 15.019], [7.189, 8.347, 11.114], [4.607, 2.003, 12.323], [1.106, 5.563, 13.231], [8.399, -0.003, 16.692], [6.584, 3.654, 12.941], [6.76, 7.728, 15.622], [10.139, 2.68, 19.104], [7.56, 2.713, 17.572], [1.057, 9.5, 12.943], [3.997, 10.356, 13.421], [2.891, 7.681, 16.668], [8.98, 9.816, 12.322], [4.124, 8.81, 15.977], [7.184, 5.568, 17.171], [10.586, -0.332, 15.245]]}, "run_times": ["melt and quench of 2 cells with the learned potential PET-MAD, 64 runs (161 atoms): 2,061 to 5,702 s each on 4 vCPUs (AMD EPYC, Intel Xeon).", "r²SCAN relaxation, 128 runs (161 atoms): 118 to 1,322 s each on 16 vCPUs (AMD EPYC, Intel Xeon).", "HSE06 single point, 4 runs (161 atoms): 533 to 965 s each on 16 vCPUs (AMD EPYC, Intel Xeon)."]}